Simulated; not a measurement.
{"formula": "SrLaFeSnO6", "space_group": "Pc", "property": "dielectric response", "method": {"name": "r²SCAN+U (U = 2.5 eV on Fe) finite displacements for the vibrations and the Born charges, by forces and Berry phases, and HSE06 perturbation theory for the electronic permittivity, at 0 K, in its magnetic order", "program": "dft", "known_error": "In our tests of this method on magnetic insulators in which HSE06 gave a value, most of them with a U, the electronic permittivity was typically 5% from the measured one (12 crystals, whose mean errors reached 10%), and the static one typically 7% (15, many measured at room temperature, whose mean errors reached 21%)."}, "notes": ["Perturbation theory here doesn't take r²SCAN with spin, so the electronic permittivity is HSE06's, on the same structure.", "The indices and the reflectance, at normal incidence, hold well below the gap and above the vibrations, and the polarisability is by Clausius and Mossotti's relation. A single permittivity is a mean over directions, and the single index and the reflectance follow from the mean electronic permittivity. The principal indices are listed lowest first, and the birefringence is their spread.", "Tensors have x along a and y in the plane of a and b, and a Born tensor is that of the atom at its site's listed position, with a row for each direction of the field. An element's sites are numbered in the structure's order.", "The listed frequencies are harmonic, at Γ and transverse, with each degenerate set given once. Stability away from Γ wasn't calculated.", "The static permittivity is for a cell that keeps its shape, so it leaves out any part from a piezoelectric strain.", "The values leave out spin–orbit coupling.", "The remaining notes are on the crystal's structure and ground state.", "In our tests on oxides, the gap in r²SCAN with a U missed measured ones by 0.5 eV on average, and was about as often too wide as too narrow.", "r²SCAN+U can choose the wrong magnetic order, or give one to a crystal that really has none."], "structure": {"cell": {"a": 5.644, "b": 5.68, "c": 9.771, "beta": 125.16}, "sites": [["Sr", "2a", 0, 0.2231, 0], ["La", "2a", 0.4846, 0.2874, 0.4993], ["Fe", "2a", 0.2445, 0.2481, 0.7504], ["Sn", "2a", 0.7441, 0.2466, 0.2498], ["O", "2a", 0.0064, 0.4708, 0.7877], ["O", "2a", 0.0783, 0.0371, 0.292], ["O", "2a", 0.4264, 0.4731, 0.2117], ["O", "2a", 0.4906, 0.0421, 0.7078], ["O", "2a", 0.5586, 0.2707, 0.9974], ["O", "2a", 0.9128, 0.236, 0.5016]], "relaxed_in": "r²SCAN+U (U = 2.5 eV on Fe)", "starting_structure": "a calculated one from the Materials Project"}, "values": {"static_permittivity": 23.1, "electronic_permittivity": 4.45, "ionic_permittivity": 18.6, "refractive_index": 2.11, "principal_refractive_indices": [2.102, 2.11, 2.119], "birefringence": 0.017, "reflectance_below_the_gap": 0.127, "electronic_polarisability_Å3_per_formula_unit": 16.4, "static_permittivity_tensor": [[21.7, 0, -0.4], [0, 23.8, 0], [-0.4, 0, 23.7]], "electronic_permittivity_tensor": [[4.49, 0, 0], [0, 4.45, 0], [0, 0, 4.42]], "born_charges_e": [{"site": "Sr", "mean": 2.5, "tensor": [[2.59, 0.11, -0.01], [0.06, 2.47, -0.01], [0.01, -0.02, 2.44]]}, {"site": "La", "mean": 4.23, "tensor": [[4.36, 0.26, -0.04], [0.28, 4.19, -0.04], [0.01, -0.06, 4.13]]}, {"site": "Fe", "mean": 3.97, "tensor": [[3.99, 0.14, -0.2], [-0.04, 3.95, 0.1], [0.07, 0.05, 3.98]]}, {"site": "Sn", "mean": 4.48, "tensor": [[4.47, 0.19, 0.28], [-0.09, 4.47, -0.08], [-0.15, -0.08, 4.49]]}, {"site": "O1", "mean": -2.51, "tensor": [[-2.77, 0.59, -0.21], [0.55, -2.63, -0.21], [-0.2, -0.17, -2.13]]}, {"site": "O2", "mean": -2.54, "tensor": [[-2.61, 0.49, -0.15], [0.57, -2.9, -0.37], [-0.17, -0.34, -2.11]]}, {"site": "O3", "mean": -2.51, "tensor": [[-2.68, 0.57, 0.26], [0.57, -2.7, 0.11], [0.32, 0.09, -2.15]]}, {"site": "O4", "mean": -2.54, "tensor": [[-2.71, 0.5, 0.21], [0.58, -2.79, 0.27], [0.27, 0.29, -2.13]]}, {"site": "O5", "mean": -2.52, "tensor": [[-1.93, 0.09, -0.09], [0.13, -2.31, -0.02], [-0.07, -0.03, -3.31]]}, {"site": "O6", "mean": -2.56, "tensor": [[-2.69, 0.13, -0.07], [0.15, -1.77, -0.03], [-0.08, -0.01, -3.21]]}], "infrared_active_frequencies_cm-1": [89, 90, 105, 108, 121, 128, 135, 142, 145, 146, 148, 153, 155, 163, 166, 167, 173, 183, 222, 232, 240, 247, 249, 252, 261, 277, 279, 281, 282, 289, 292, 296, 310, 316, 317, 327, 334, 336, 385, 392, 392, 401, 408, 442, 467, 468, 472, 490, 551, 555, 561, 570, 571, 584, 643, 681, 702], "permittivity_that_each_adds": [0.07, 0.13, 0.02, 0.21, 0.24, 0.35, 1.07, 0.45, 0.2, 0.64, 0.04, 1.39, 0.95, 1.3, 0.15, 0.0, 0.01, 0.02, 0.24, 0.38, 0.4, 0.85, 1.45, 1.91, 0.5, 0.22, 1.41, 0.0, 0.29, 0.25, 0.04, 0.07, 0.0, 0.01, 1.03, 1.09, 0.02, 0.34, 0.02, 0.0, 0.02, 0.01, 0.0, 0.01, 0.0, 0.01, 0.0, 0.01, 0.01, 0.0, 0.3, 0.27, 0.0, 0.22, 0.0, 0.0, 0.0], "other_optical_frequencies_cm-1": [], "highest_polar_longitudinal_frequency_cm-1": 705}, "ground_state": {"method": "r²SCAN+U", "program": "dft", "energy_above_hull_meV_per_atom": 24, "magnetic_order": "antiferromagnetic"}, "notes_on_the_results": {"notes": ["Of the 18.6 that the ions add to the mean permittivity, 1.91 comes from the vibration at 252 cm⁻¹ (kinetic energy 52% O, 28% Fe and 19% Sn). The lowest vibration that adds 0.1 or more is at 90 cm⁻¹ (44% La, 35% Sr and 11% O), and adds 0.13. The polar vibrations' mean frequency, weighted by what each adds and taken over inverse squares, is 193 cm⁻¹.", "The lowest optical vibration's kinetic energy is 72% La and 15% O, and the highest one's 100% O.", "For comparison, the crystal was relaxed again and calculated wholly in PBEsol, with a U of 3.5 eV on Fe. Its volume there is 0.8% smaller. Its gap on the k-mesh is then 2.14 eV. That gives a mean electronic permittivity of 5.45 and a static one of 25.2, with the lowest vibration at 87 cm⁻¹. That relaxation, and any run in PBEsol with phonons or Berry phases, count in this record's times, but not in its values."]}, "run_times": {"this_property": ["r²SCAN+U finite-difference Γ-point phonons with their ground state (40 atoms, 32 k-points, spin-polarised): 21 min on 16 vCPUs (Intel Xeon 6975P-C).", "r²SCAN+U single point with Berry-phase polarisation, 46 runs (40 atoms, 48 k-points, spin-polarised): 63 s to 15 min each on 4 vCPUs, summing to 3.7 h.", "r²SCAN+U single point with Berry-phase polarisation, 12 runs (40 atoms, 48 k-points, spin-polarised): 32 s to 1.9 min each on 16 vCPUs, summing to 13 min.", "r²SCAN+U single point with Berry-phase polarisation, 3 runs (40 atoms, 48 k-points, spin-polarised): 5 to 6 s each on one H100 GPU, summing to 16 s.", "HSE06 single point (40 atoms, 12 k-points, spin-polarised): 80 s on 16 vCPUs (AMD EPYC).", "HSE06 DFPT permittivity and Born charges with their ground state (40 atoms, 12 k-points, further k-points of its own for the field's response, spin-polarised): 11 min on 32 vCPUs (AMD EPYC).", "PBEsol+U single point, 2 runs (40 atoms, spin-polarised): 37 s (16 k-points) and 4.2 min (75 k-points) on 4 vCPUs.", "PBEsol+U relaxation (40 atoms, 16 k-points, spin-polarised, 5 steps): 49 s on 4 vCPUs (AMD EPYC 9R45).", "PBEsol+U single point with band energies (40 atoms, 75 k-points, bands at 69 k-points, spin-polarised): 1.7 min on 16 vCPUs (AMD EPYC).", "PBEsol+U single point with band energies (40 atoms, 75 k-points, bands at 45 k-points, spin-polarised): 6.0 min on 4 vCPUs (AMD EPYC 9R14).", "PBEsol+U DFPT Γ-point phonons, permittivity and Born charges with their ground state (40 atoms, 32 k-points, further k-points of its own for the field's response, spin-polarised): 16 min on 16 vCPUs (AMD EPYC).", "Together these used 36 vCPU-hours and 16 s of an H100."]}}